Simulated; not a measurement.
{"formula": "Tl2VCl4", "space_group": "I4/mmm", "property": "refractive index and optical absorption", "method": {"name": "r²SCAN+U+rVV10 by independent particles, moved to HSE06's gap, without excitons, local fields, phonons or spin–orbit coupling", "program": "dft", "known_error": "We have no test on magnets, and in our tests on 54 other crystals with direct gaps over 1.2 eV, it missed the refractive index measured below the gap by 3% on average."}, "notes": ["In a magnet one shift for all transitions is crude, and those within an ion's own shell, which colour many such crystals, are missing. If p, d or f levels of Tl form a band edge, spin–orbit coupling mixes them, which can brighten a weak or forbidden transition, though not one that parity forbids.", "Spin–orbit coupling, which is left out, narrows the band gap by an estimated 0.25 eV, and may move the onsets by as much.", "The onsets share the error of HSE06's gap. In our tests on 44 magnetic insulators of 3d metals, HSE06 missed the measured gap, mostly an edge of absorption, by 0.7 eV on average, and was usually too wide.", "The remaining notes are on the crystal's structure and ground state.", "In our tests on five chlorides and bromides, the gap in r²SCAN with a U was up to 1.5 eV too narrow.", "With spin–orbit coupling a gap in r²SCAN+U+rVV10 is usually too narrow, so it needn't be nearer the real one than the gap without.", "r²SCAN+U+rVV10 can choose the wrong magnetic order, or give one to a crystal that really has none."], "structure": {"cell": {"a": 4.897, "c": 15.777}, "sites": [["Tl", "4e", 0, 0, 0.3563], ["V", "2a", 0, 0, 0], ["Cl", "4c", 0, 0.5, 0], ["Cl", "4e", 0, 0, 0.1583]], "relaxed_in": "r²SCAN+U+rVV10 (U = 1 eV on V)", "starting_structure": "a calculated one from the Alexandria database"}, "values": {"refractive_index_at_long_wavelengths": 1.99, "electronic_permittivity": 3.96, "refractive_index_at_589_nm": 2.05, "refractive_index_at_589_nm_by_polarisation": {"across c": 2.04, "along c": 2.07}, "birefringence_at_long_wavelengths": 0.026, "birefringence_at_589_nm": 0.029, "abbe_number": 24, "onset_of_direct_absorption_at_1_per_μm_eV": 3.77, "onset_above_band_gap_eV": 0.38, "onset_of_direct_absorption_at_10_per_μm_eV": 5.09, "direct_absorption_at_589_nm_per_μm": 0, "efficiency_of_an_ideal_solar_cell_0.5_μm_thick_by_direct_absorption_percent": 0.5}, "ground_state": {"method": "r²SCAN+U+rVV10", "program": "dft", "energy_above_hull_meV_per_atom": 26, "magnetic_order": "antiferromagnetic"}, "notes_on_the_results": {"notes": ["Every transition is moved up by 0.77 eV, which makes the least direct gap 3.39 eV, as in HSE06. That is also its band gap.", "The transition across r²SCAN+U+rVV10's least direct gap is forbidden or nearly so: its Kane energy 2|p|²/m is under 0.01 eV. The first transition at that point whose mean Kane energy is 1 eV or more lies 1.71 eV higher.", "Direct absorption that is under 1 per μm, but can still matter in a thick piece, begins at the least direct gap of 3.39 eV.", "The polarisations' onsets lie close together: their spread, from where one reaches 1 per μm to where all do, is 0.06 eV.", "Up to 10 eV, the mean ε₂, smoothed by 0.1 eV, has peaks of 0.45 at 4.1 eV and 7.1 at 6.9 eV."]}, "run_times": {"this_property": ["HSE06 single point with band energies (14 atoms, 3×3×3 k-mesh, bands at 7 k-points, spin-polarised): 41 s on 16 vCPUs (Intel Xeon).", "r²SCAN+U+rVV10 single point with independent-particle optics (14 atoms, 120 k-points, 60-point k-mesh for the optics, 145 bands, k·p interpolation between the k-points, spin-polarised): 2.2 min on 16 vCPUs (Intel Xeon).", "r²SCAN+U+rVV10 single point with independent-particle optics (14 atoms, 120 k-points, 1 k-point for the optics, 40 empty bands, spin-polarised): 34 s on 16 vCPUs (Intel Xeon).", "Together these used 55 vCPU-minutes."]}}